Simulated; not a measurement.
{"material": "amorphous Hf₇₆Ti₂₄ oxide", "family": "amorphous high-κ oxides", "design": {"base": "Hf", "second": "Ti", "second_percent": 24, "third": null, "third_percent": 0, "fourth": null, "fourth_percent": 0, "nitrogen": 0}, "nominal_atomic_percent": {"Hf": 25.33, "O": 66.67, "Ti": 8.0}, "method": "The learned potential PET-MAD-S 1.6 cooled 6 melts of about 100 atoms (starting temperature 4100 to 4500 K) at 90 to 99 K/ps, with its pressure corrected to DFT's, to 45% of their starting temperature, and then to 300 K in a few ps. r²SCAN+rVV10 then relaxed each glass's atoms and volume at 0 K. Springs kept the hot anions from pairing. So fast a quench leaves more disorder than a real glass has, and the composition may really crystallise or unmix. VASP then calculated the cells in r²SCAN+rVV10 at one k-point, without spin. A cell counts as relaxed if no force is over 0.15 eV/Å. A learned potential proposes how the ions follow a strain or a field, and directions in which it slides are pinned. That can leave one cell's modulus a fifth too high. The moduli are Voigt's averages, an upper bound. Neighbours are counted within 1.32 times the cation's usual distance to its three nearest anions, and their means are over the cations. The mean bond length averages each kind of bond's median. The formation energy is from the elements' crystals and molecules, whose runs had their own cutoff and k-meshes, with no correction. The electrons' responses are plain r²SCAN's. The spectrum is of independent electrons on a finer mesh, with the empty bands raised by HSE06's shift. Tauc's line is fitted where α is 30,000 to 200,000 per cm, and no gap is given where it ends well below the cells' lowest transitions. The index is at 633 nm, from ε∞ in a finite field, with that spectrum's dispersion.", "check_against_measurements": {"summary": "Against measurements on dense films and bulk glasses of oxides and oxynitrides, this method's mean error, and its root-mean-square error in a change, were: density 1% low and 5% (45 cases); Young's modulus 18% low and 21% (29 cases); index 1% high and 3% (34 cases); dielectric constant κ 3% low and 37% (76 cases); Tauc gap 13% low and 23% (31 cases, and 1 with no value). Over amorphous materials of all sorts, they were 1% high and 2% for 50 bond lengths, and 1% high and 13% for 53 coordination numbers. No formation energy or thermal conductivity was compared.", "properties": {"density": {"bar": "met", "least_change_taken_as_resolved": "12%"}, "Young's modulus": {"bar": "missed, with an error in a change of 21% (23% among films), against a bar of 11% and 64% for predicting no change", "least_change_taken_as_resolved": "26%"}, "refractive index": {"bar": "missed, with an error in a change of 4.1% among films, against a bar of 3.5% and 19% for predicting no change", "least_change_taken_as_resolved": "7%"}, "dielectric constant κ": {"bar": "missed, with an error in a change of 37% (45% among films), against a bar of 15% and 90% for predicting no change", "least_change_taken_as_resolved": "57%"}, "Tauc gap": {"bar": "missed, with an error in a change of 23%, against a bar of 9% and 39% for predicting no change", "least_change_taken_as_resolved": "26%"}, "mean bond length": {"bar": "missed, with an error in a change of 2.7% among films, against a bar of 2% and 22% for predicting no change", "least_change_taken_as_resolved": "4%"}, "mean coordination number": {"bar": "missed, with an error in a change of 13% (15% among films), against a bar of 10% and 69% for predicting no change", "least_change_taken_as_resolved": "17%"}}}, "density_g_per_cm3": {"mean": 8.225, "standard_error": 0.068, "cells": 6}, "youngs_modulus_gpa": {"mean": 143.642, "standard_error": 3.577, "cells": 6}, "refractive_index": {"mean": 2.163, "standard_error": 0.013, "cells": 4}, "static_dielectric_constant": {"mean": 20.409, "standard_error": 1.229, "cells": 4}, "tauc_gap_ev": {"mean": 4.332, "standard_error": 0.11, "cells": 4}, "mean_coordination": {"mean": 6.296, "standard_error": 0.055, "cells": 6}, "mean_bond_length_angstrom": {"mean": 2.075, "standard_error": 0.002, "cells": 6}, "formation_energy_ev_per_atom": {"mean": -3.632, "standard_error": 0.005, "cells": 6}, "reuss_lower_bound_on_youngs_modulus_gpa": 124.464, "neighbours": {"Hf": {"O": {"number": 6.55, "median_distance_angstrom": 2.111}}, "O": {"Hf": {"number": 2.485, "median_distance_angstrom": 2.111}, "Ti": {"number": 0.663, "median_distance_angstrom": 1.938}}, "Ti": {"O": {"number": 5.5, "median_distance_angstrom": 1.938}}}, "spectrum": {"note": "Near and below the gap it includes the defect states that so fast a quench leaves.", "photon_energy_ev": [3.3, 3.8, 4.3, 4.8, 5.3, 5.8, 6.3, 6.8, 7.3], "epsilon_2": [0.0, 0.0, 0.015, 0.334, 1.244, 2.052, 2.67, 3.079, 3.989]}, "notes_on_the_results": {"remarks": ["HSE06's highest filled and lowest empty levels at Γ, which may be a defect's, lie 4.43, 4.65, 4.22, 3.95 eV apart in the cells. It puts the six levels on each side of the gap 1.24 eV further apart, on average, than r²SCAN does.", "Tauc's line is fitted to the cells' mean r²SCAN spectrum of independent electrons, raised by that much, where α is 30,000 to 200,000 cm⁻¹. α first reaches 10,000 cm⁻¹ at 4.55 eV and 100,000 cm⁻¹ at 5.20 eV.", "The cells' own indices are 2.149, 2.144, 2.157, 2.202, and those cells' mean density is 8.249 g/cm³."]}, "run_times": ["melt and quench on the learned potential PET-MAD-S 1.6, 6 runs (99 to 102 atoms): 7,984 to 8,652 s each on 4 vCPUs (AMD EPYC).", "r²SCAN+rVV10 relaxation in VASP, 6 runs (99 to 102 atoms): 374 to 1,021 s each on 16 vCPUs (AMD EPYC, Intel Xeon).", "r²SCAN response to a field in VASP, 4 runs (99 to 102 atoms): 956 to 2,204 s each on 16 vCPUs (AMD EPYC, Intel Xeon).", "r²SCAN+rVV10 force constants in VASP, 4 runs (99 to 102 atoms): 740 to 1,747 s each on 16 vCPUs (AMD EPYC, Intel Xeon).", "r²SCAN+rVV10 elastic constants in VASP, 6 runs (99 to 102 atoms): 1,173 to 2,458 s each on 16 vCPUs (AMD EPYC, Intel Xeon).", "HSE06 levels in VASP, 4 runs (99 to 102 atoms): 217 to 333 s each on 16 vCPUs (AMD EPYC, Intel Xeon).", "r²SCAN optical spectrum in VASP, 4 runs (99 to 102 atoms): 573 to 1,189 s each on 16 vCPUs (AMD EPYC, Intel Xeon)."]}